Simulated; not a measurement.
{"formula": "CrPd6Cu5", "space_group": "Cmmm", "property": "plasma frequency and Fermi velocity", "method": {"name": "r²SCAN", "program": "The DFT code and BoltzTraP2 26.3.1", "known_error": "In our tests on 28 metals, its plasma frequencies missed the measured ones by 13% in the median and were mostly too high, most of all in the magnets Fe and FeSn, at 1.7 and 2.6 times the measured."}, "notes": ["BoltzTraP2 interpolated the bands from 11105 irreducible k-points. The sums over the Fermi surface are at 300 K, without spin–orbit coupling. The plasma frequency is Drude's, unscreened. All electrons are taken to have one mean free path λ, which isn't calculated. Correlations that make electrons heavier are left out.", "These are the figures of the magnetic order that is given, and can change much with that order.", "The remaining notes are on the crystal's structure and ground state.", "r²SCAN can give a metal moments that are too large, or that the real one lacks, and can choose the wrong order."], "values": {"plasma_frequency_eV": 2.95, "rms_fermi_velocity_1e5_m_per_s": 3.27, "resistivity_times_mean_free_path_1e-16_ohm_m2": 22.7, "lowest_plasma_frequency_eV": 2.85, "highest_plasma_frequency_eV": 3.12, "resistivity_times_mean_free_path_along_best_axis_1e-16_ohm_m2": 20.6, "resistivity_times_mean_free_path_along_worst_axis_1e-16_ohm_m2": 23.9}, "structure": {"cell": {"a": 4.237, "b": 12.677, "c": 6.008}, "sites": [["Cr", "2a", 0, 0, 0], ["Pd", "4l", 0, 0.5, 0.2533], ["Pd", "8n", 0, 0.1672, 0.2514], ["Cu", "2d", 0, 0, 0.5], ["Cu", "4i", 0, 0.3331, 0], ["Cu", "4j", 0, 0.3338, 0.5]], "relaxed_in": "r²SCAN", "starting_structure": "a calculated one from the Alexandria database"}, "ground_state": {"method": "r²SCAN", "program": "dft", "energy_above_hull_meV_per_atom": 0, "magnetic_order": "antiferromagnetic"}, "notes_on_the_results": {"notes": ["The plasma frequency is 3.12 eV along a, 2.87 along c and 2.85 along b, with a root mean square of 2.95. On their own k-mesh, these sums have 0.42 states per eV and atom at the Fermi level.", "The resistivity times λ is 20.6 × 10⁻¹⁶ Ω m² along a, 23.7 along c and 23.9 along b, with a harmonic mean of 22.7."]}, "run_times": {"this_property": ["r²SCAN single point with band energies, 102 runs (24 atoms, 270 k-points, spin-polarised): from 98 s to 3.6 min (both of those: bands at 188 k-points) on 16 vCPUs (AMD EPYC), summing to 4.1 h.", "BoltzTraP2, band interpolation and Boltzmann transport, 4 runs (24 atoms): from 6 s (22 bands, 77 irreducible k-points) to 16 s (24 bands, 1,370 irreducible k-points) on 4 vCPUs (AMD EPYC), summing to 41 s.", "BoltzTraP2, band interpolation and Boltzmann transport, 2 runs (24 atoms, 24 bands): 82 s (3,807 irreducible k-points) and 9.2 min (11,105 irreducible k-points) on 32 vCPUs (AMD EPYC).", "Together these used 71 vCPU-hours."]}}